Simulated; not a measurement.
{"formula": "NbVB4", "space_group": "Immm", "property": "magnetic ordering temperature, exchange couplings and magnons", "method": {"name": "r²SCAN linear response, with a classical Monte Carlo", "program": "The DFT code and UppASD 6.0.2"}, "notes": ["The spins are turned slightly, with all the electrons free to relax, and the energy is mapped on E = −Σ J e·e over pairs of unit vectors, so a positive J favours parallel spins.", "The model leaves out anisotropy, which can hold a collinear order against a small gain.", "The Curie–Weiss temperature is much rougher than an ordering temperature, and can have the wrong sign where couplings compete.", "A coupling's neighbours are the number of such pairs that an atom of its first site has, on average.", "The remaining notes are on the crystal's structure and ground state.", "r²SCAN can give a metal moments that are too large, or that the real one lacks, and can choose the wrong order."], "caution": "Some of these results are doubtful; see the notes after them.", "structure": {"cell": {"a": 3.047, "b": 5.277, "c": 6.432}, "sites": [["Nb", "2a", 0, 0, 0], ["V", "2c", 0.5, 0.5, 0], ["B", "8l", 0, 0.3335, 0.2471]], "relaxed_in": "r²SCAN", "starting_structure": "a calculated one from the Alexandria database"}, "values": {"neel_temperature_K": null, "mean_field_temperature_K": null, "curie_weiss_temperature_K": 171, "model_keeps_the_order": false, "magnon_bandwidth_meV": null, "mean_spins_with_what_they_induce_μB": {"V": 0.69}, "chief_couplings": [{"pair": "V–V", "distance_Å": 3.05, "neighbours": 2, "spins": "opposed", "J_meV": -5.79}, {"pair": "V–V", "distance_Å": 4.43, "neighbours": 4, "spins": "parallel", "J_meV": -0.89}, {"pair": "V–V", "distance_Å": 4.43, "neighbours": 4, "spins": "opposed", "J_meV": -0.59}, {"pair": "V–V", "distance_Å": 5.28, "neighbours": 2, "spins": "opposed", "J_meV": -0.91}, {"pair": "V–V", "distance_Å": 6.09, "neighbours": 6, "spins": "parallel", "J_meV": 5.46}, {"pair": "V–V", "distance_Å": 6.18, "neighbours": 8, "spins": "half opposed", "J_meV": 1.82}, {"pair": "V–V", "distance_Å": 6.43, "neighbours": 2, "spins": "parallel", "J_meV": 4.79}, {"pair": "V–V", "distance_Å": 8.86, "neighbours": 4, "spins": "parallel", "J_meV": 0.82}, {"pair": "V–V", "distance_Å": 8.86, "neighbours": 8, "spins": "parallel", "J_meV": 0.51}]}, "ground_state": {"method": "r²SCAN", "program": "dft", "energy_above_hull_meV_per_atom": 36, "magnetic_order": "antiferromagnetic"}, "notes_on_the_results": {"notes": ["In this calculation it is a metal.", "All of one atom's couplings add up to: V +73.4 meV. In such a sum each counts as positive where it favours this order. The model fades them out between 12 and 24 Å, and each sum is of the faded ones, though the chief couplings are given whole. Pairs that the crystal's symmetry relates have different couplings in this order, which no Heisenberg model on a rigid lattice would give. The couplings are therefore averaged, and then add up to: V +76.4 meV. In the model, parallel spins lie 16 meV per spin above this order, with the structure held.", "In the model this order is stable against every small turn, so no spiral, canting or other order lies lower. That is for the averaged couplings. With those that were calculated, a small turn lowers this order's energy markedly, so a canted state or another order may lie lower.", "In a classical Monte Carlo (UppASD) it orders at 260 K, against 295 K in mean field. Moments this small change their size as they turn, which the model leaves out, so the temperatures may be wrong by a factor of two or more.", "Magnons, by UppASD's linear spin-wave theory without anisotropy: their band is 301 meV wide, and long waves travel at 74 km/s in the fastest direction. The long waves' speed in the slowest direction couldn't be settled. The higher magnons would be broadened by the electrons' spin flips. The model holds these small moments at a fixed size, so its magnons may be far off.", "Since the couplings that were calculated leave this order far from stable, neither its ordering temperatures nor its magnons count as values.", "The response is on a k-mesh of 968 points, with a smearing of 0.1 eV.", "A metal's distant couplings converge slowly. In our test on 142 metals of up to 16 atoms, by the force theorem, a k-mesh 1.5 times as fine, with the couplings faded out by 36 Å, changed the mean-field temperature by a median 1%. It changed those stiffnesses and magnon speeds that we would give as values by a median 3%, and one in ten by over 14%, and it reversed the order's stability against small turns in 9 of the metals.", "The remaining notes are on the crystal's structure and ground state.", "Another structure of this formula, one from the Materials Project in space group P6/mmm, lies 21 meV per atom below the crystal."]}, "run_times": {"this_property": ["r²SCAN single point (12 atoms, 144 k-points, spin-polarised, light settings): 8 s on 4 vCPUs (Intel Xeon).", "r²SCAN single point with exchange couplings (12 atoms, 968 k-points, spin-polarised): 14 min on 8 vCPUs (Intel Xeon).", "UppASD, classical Heisenberg Monte Carlo temperature scan with the model's ground state and spin waves (2 spins and 1,116 couplings per cell, supercells of some thousands of spins): 3.6 min on 4 vCPUs (AMD EPYC).", "Together these used 2.1 vCPU-hours."]}}